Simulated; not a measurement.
{"formula": "SrHfS3", "space_group": "C2/m", "property": "relaxed structure and formation energy", "method": {"name": "r²SCAN+rVV10", "program": "dft"}, "notes": ["A learned potential took the relaxation's first steps, and DFT finished it. No distortion of lower symmetry was looked for, except any that an order of spins or orbitals brings, so the crystal may be unstable against one.", "The values with spin–orbit coupling rest on a further run, with no atom moved. All the others leave it out.", "The hull is built from a list of measured and predicted phases of these elements, in the same method. Most of those were relaxed by a learned potential and then loosely by DFT, which in a few left the potential's cell as it was.", "In our tests the cohesive energies of 22 transition metals missed by 0.4 eV per atom on average, and a compound carries its elements' errors in proportion.", "A label such as S1 counts that element's sites, in the structure's order.", "The gap in r²SCAN+rVV10 is typically 20 to 30% too narrow, by our tests."], "values": {"formation_energy_eV_per_atom": -2.03, "energy_above_hull_meV_per_atom": 92, "cohesive_energy_eV_per_atom": 5.6, "band_gap_eV": 1.51, "gap_is_direct": false, "least_direct_gap_eV": 1.64, "density_g_per_cm3": 4.99, "volume_Å3_per_atom": 24.1, "magnetic_order": "none", "formation_energy_with_spin_orbit_eV_per_atom": -2.028, "band_gap_with_spin_orbit_eV": 1.51, "least_direct_gap_with_spin_orbit_eV": 1.65, "dimensions_of_bonding": 3, "is_polar": false, "nearest_neighbours_Å": {"Hf–S": 2.44, "Sr–S": 2.96}, "neighbours": {"Sr": "7 S at 2.96 to 3.10 Å", "Hf": "6 S at 2.44 to 2.63 Å [HfS₆ octahedron, angles 83 to 96°]", "S1": "3 Hf (2 at 2.57 and 1 at 2.63 Å) and 1 Sr at 3.00 Å", "S2": "2 Hf at 2.55 Å (94° apart) and 2 Sr at 2.96 Å", "S3": "1 Hf at 2.44 Å and 4 Sr (2 at 3.03 and 2 at 3.10 Å)"}, "shortest_distances_of_other_pairs_Å": {"Sr–Sr": 3.57, "Hf–Hf": 3.74, "Sr–Hf": 3.85}, "lowest_mixture_of_other_formulas": [{"formula": "Sr2HfS4", "space_group": "Pbam", "share_of_atoms": 0.7, "formation_energy_eV_per_atom": -2.197, "structure_is_from": "Alexandria"}, {"formula": "HfS2", "space_group": "P-3m1", "share_of_atoms": 0.3, "formation_energy_eV_per_atom": -1.806, "structure_is_from": "the Materials Project"}], "energy_above_that_mixture_meV_per_atom": 50}, "structure": {"cell": {"a": 13.121, "b": 3.737, "c": 10.423, "beta": 109.43}, "sites": [["Sr", "4i", 0.0477, 0, 0.3584], ["Hf", "4i", 0.2505, 0, 0.1637], ["S", "4i", 0.1413, 0, 0.9015], ["S", "4i", 0.3711, 0, 0.8057], ["S", "4i", 0.3722, 0, 0.3993]], "relaxed_in": "r²SCAN+rVV10", "before_relaxation": {"source": "a calculated one from the Alexandria database", "space_group": "C2/m", "cell": {"a": 13.896, "b": 3.756, "c": 10.305, "beta": 108.82}, "sites": [["Sr", "4i", 0.0414, 0, 0.3494], ["Hf", "4i", 0.2571, 0, 0.1709], ["S", "4i", 0.1461, 0, 0.9062], ["S", "4i", 0.3554, 0, 0.7887], ["S", "4i", 0.3819, 0, 0.4004]]}}, "notes_on_the_results": {"notes": ["Through its 7 S, Sr shares faces with 3 Sr, edges with 2 Sr and 3 Hf, and corners with 5 Hf. Through its 6 S, Hf shares edges with 3 Sr and 4 Hf, and corners with 5 Sr.", "The formation energy is relative to fcc Sr (ferromagnetic in r²SCAN+rVV10, unlike the real metal; the moments lower that metal by about 8 meV per Sr atom), hcp Hf and orthorhombic S₈.", "The crystal lies 92 meV per atom above another structure of this formula, one from OQMD in space group Pnma. That structure has a formation energy of −2.122 eV per atom and 22.4 Å³ per atom, and is listed with 20 atoms in its primitive cell. On its own mesh of k-points, that structure's gap is 0.9 eV in r²SCAN+rVV10 (a full calculation, which looks between those k-points, may find it up to 1 eV narrower, or closed).", "No moments survive from a start with parallel spins.", "The band gap is indirect, from a point near k = (0, 0.13, 0) to the zone-boundary point k = (1, 0, 0). The least direct gap lies at the zone-boundary point k = (1, 0, 0). Here k is in the reciprocal axes of the conventional cell."], "on_the_method": {"known_error": "On compounds with a large volume per atom in our tests, it missed measured formation enthalpies by 0.06 eV per atom and volumes by 1.7% on average. Its competing phases and elements may have used any of our builds. Put on one zero, their energies agreed within 0.13 meV per atom in nine of ten, but about one magnetic run in fifty ended in another state."}}, "run_times": {"relaxation_and_ground_state": ["The learned potential PET-MAD, first guess at the structure, which DFT may not use (10 atoms): 19 s on 4 vCPUs (AMD EPYC).", "r²SCAN+rVV10 single point, 2 runs (10 atoms, 36 k-points): 5 s and 7 s (spin-polarised) on 4 vCPUs (AMD EPYC).", "r²SCAN+rVV10 single point (10 atoms, 180 k-points): 4 s on 16 vCPUs (AMD EPYC).", "r²SCAN+rVV10 relaxation (10 atoms, 36 k-points, 8 steps): 6 s on 16 vCPUs (AMD EPYC).", "r²SCAN+rVV10 single point with band energies (10 atoms, 36 k-points, bands at 99 k-points): 6 s on 16 vCPUs (AMD EPYC).", "r²SCAN+rVV10 single point with band energies (10 atoms, 36 k-points, bands at 49 k-points): 10 s on 4 vCPUs (AMD EPYC).", "r²SCAN+rVV10+SOC single point with band energies (10 atoms, 36 k-points, bands at 12 k-points): 7 s on 16 vCPUs (AMD EPYC).", "Together these used 8.9 vCPU-minutes."]}}